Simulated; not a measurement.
{"formula": "Rb2Zn2AsP", "space_group": "P-6m2", "property": "point defect", "of": {"defect": "As on Zn's site", "site": ["Zn", "1c", "1/3", "2/3", 0]}, "method": {"name": "r²SCAN+rVV10 supercell at one k-point, searched from several starting structures in PBEsol, corrected for its size, and set against HSE06's band edges", "program": "VASP 6.6.1, with our DFT code for the band edges and the permittivity, and pydefect 0.10.1 for the correction"}, "notes": ["Charges from +3 to −1 were calculated, in a supercell of 54 atoms whose images lie 10.8 Å apart. There, at one mean-value k-point, away from Γ, VASP relaxed 17 defect structures with PBEsol, and then, with r²SCAN+rVV10, the best at each charge that the defect held. A relaxation stops, often at its first step in the second functional, once it is predicted to gain under 4 meV more in the first or 8 meV in the second, and that gain is counted. One that runs out of steps may have up to 50 meV left. The size correction (after Kumagai and Oba) uses a static permittivity of 6.7 to 13.0 by axis. Of two sites it is on the one that is lowest at a charge of +3, by 0.44 eV in PBEsol. Its other charges were started only there, and on another site its levels may differ.", "Only the nearest neighbours are listed, so longer bonds may be left out."], "caution": "Some of these results are doubtful; see the notes after them.", "values": {"host_band_gap_eV": 1.18, "stable_charges": [1, 0, -1], "further_charges_may_be_stable": true, "transition_levels": [{"charges": "+1/0", "above_valence_band_eV": 0.42, "below_conduction_band_eV": 0.76}, {"charges": "0/-1", "above_valence_band_eV": 0.9, "below_conduction_band_eV": 0.28}], "formation_energy_with_fermi_level_at_valence_band_top_eV": {"+1": 0.91, "0": 1.33, "-1": 2.22}, "formation_energy_with_fermi_level_in_mid_gap_eV": 1.33, "growth_for_these_energies": {"favours_the_defect": "most", "chemical_potentials_from_elements_at_0_K_eV": {"As": -0.39, "Zn": -0.4}, "in_equilibrium_with": ["the phases into which the crystal would decompose, in its place", "solid RbZnAs (structure by analogy)", "solid RbZnP (structure by analogy)", "solid Rb₂P₃ from the Materials Project", "solid Rb₃P₇ (structure by analogy)"]}, "opposite_growth": {"chemical_potentials_from_elements_at_0_K_eV": {"As": -1.38, "Zn": -0.07}, "in_equilibrium_with": ["the phases into which the crystal would decompose, in its place", "solid RbZnAs (structure by analogy)", "solid RbZn₁₃ from the Materials Project", "solid Rb₄ZnAs₂ (structure by analogy)"], "adds_to_formation_energy_eV": 1.32}, "unpaired_electrons": {"+1": 0, "0": 1, "-1": 0}, "capture_of_a_carrier": {"charge_before": 1, "captures": "electron", "zero_phonon_line_eV": 0.76, "relaxation_energy_eV": 0.47, "mean_phonon_energy_meV": 21, "huang_rhys_factor": 22.0, "classical_barrier_to_nonradiative_capture_eV": 0.04, "emission_peak_if_radiative_eV": null, "emission_width_at_300_K_eV": null}}, "structure": {"cell": {"a": 4.144, "c": 10.777}, "sites": [["Rb", "2g", 0, 0, 0.2472], ["Zn", "1c", "1/3", "2/3", 0], ["Zn", "1f", "2/3", "1/3", 0.5], ["As", "1d", "1/3", "2/3", 0.5], ["P", "1e", "2/3", "1/3", 0]], "relaxed_in": "r²SCAN+rVV10", "starting_structure": "a calculated one from the Open Quantum Materials Database"}, "ground_state": {"method": "r²SCAN+rVV10", "program": "our DFT code", "energy_above_hull_meV_per_atom": 7, "magnetic_order": "none"}, "notes_on_the_results": {"notes": ["Aligned by the mean electrostatic potential, HSE06's valence-band top lies 0.23 eV below r²SCAN+rVV10's, and its conduction-band bottom 0.14 eV above r²SCAN+rVV10's, whose gap is 0.81 eV with the supercell's settings. Unless it is said below, a deep level stays put while those edges move, so its depth changes by that edge's shift.", "At a charge of +1, it has 3 P at 2.49 Å, where Zn had 3 P at 2.39 Å, and lies 0.5 Å off the site. At a charge of 0, with one unpaired electron and 76% of the atoms' spin on one As and three P, it has 3 P at 2.50 to 2.62 Å, where Zn had 3 P at 2.39 Å, and lies 0.3 Å off the site. At a charge of −1, it has 3 P at 2.54 to 2.71 Å, where Zn had 3 P at 2.39 Å.", "These energies put the crystal 7 meV per atom above its competing phases of other formulas, which is within the functional's error, so it is taken as level with them, which narrows the chemical potentials' range or fixes them.", "At a charge of +1 the defect can capture an electron from the conduction-band bottom, which frees 0.76 eV. The atoms then move, by 3.5 amu^½ Å in mass-weighted distance, and give 0.47 eV to phonons, so the emission peaks at 0.29 eV. Of that relaxation, 0.08 eV is the correction for the cell's size, mostly for the ions' polarisation beyond it. The motion and its forces are only those within the cell. By the forces that set off that motion, the phonons' mean energy is 21 meV, and so the Huang–Rhys factor is 22. That makes the band 0.24 eV wide at half its height in the cold, and 0.38 eV at 300 K. The two states' parabolas cross 0.04 eV up, which is the classical barrier to capture without light. Any error in HSE06's gap passes into these energies. Stiff modes rule the phonons' mean energy, so the Huang–Rhys factor is a lower bound. By these energies so much of what the capture frees goes to phonons that it would hardly give light, so its peak and width are only for information. In our tests in GaN, this method's emission peaks were 0.15 to 0.9 eV too low.", "Not every starting structure settled in the search for a distortion that traps an electron at a charge of +1, so a lower state at a charge of 0 may have been missed.", "These further numbers aren't settled. At a charge of 0 the search for a trapped electron found one that is bound by 0.92 eV, but its level reached the gap's other edge, where this method can't follow it. The distortion that traps the electron costs 0.23 eV, so that its light would peak at 0.03 eV.", "A separate search, for the crystal's doping limits, found this defect lower, with a formation energy at the valence-band top of 0.63 eV at a charge of +1, though perhaps on another site. So a stable charge or a level may be missing or wrong here.", "The remaining notes are on the crystal's structure and ground state.", "At its size, the gap in r²SCAN+rVV10 is typically 20 to 40% too narrow, by our tests, and can be under half the real one."], "on_the_method": {"known_error": "This sort of defect wasn't checked systematically, but donors' levels deeper than 0.1 eV were 0.4 eV from measured ones on average, and anion vacancies' 0.6 eV; formation energies were 0.5 eV off for Schottky and Frenkel pairs, nearly all in halides, and a like calculation of neutral oxygen vacancies was 0.8 eV off."}}, "run_times": {"this_property": ["Our DFT code, r²SCAN single point, 2 runs (6 atoms): 12 s (324 k-points) and 13 s (108 k-points) on 4 vCPUs (Intel Xeon).", "Our DFT code, r²SCAN single point with band energies, 3 runs (6 atoms): from 11 s (192 k-points, bands at 3 k-points) to 33 s (192 k-points, bands at 87 k-points) on 4 vCPUs (Intel Xeon), summing to 56 s.", "Our DFT code, HSE06 single point with band energies (6 atoms, 147 k-points, bands at 1 k-point): 38 s on 16 vCPUs (Intel Xeon).", "Our DFT code, r²SCAN DFPT Γ-point phonons, permittivity and Born charges with their ground state (6 atoms, 192 k-points, 3,200-point k-mesh for the density and further k-points of its own for the field's response): 1.7 min on 16 vCPUs (Intel Xeon).", "pydefect, finite-size charge corrections, 24 runs: 2 to 3 s each on 4 vCPUs, summing to 56 s.", "Its runs, timed or not, include those on the perfect crystal, and any on an element, but not those behind its hull of competing phases."]}}